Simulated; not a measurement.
{"step": "SiH3N(CH3)2* → SiH2N(CH3)2* + H*", "covered_by": "Cl*, 14 in the cell, or 10.3 a nm²", "face": "C54-TiSi₂(111)", "about": "Part of a network of reactions for the thermal atomic layer deposition of TiSi2 on itself. The slab was cut from the crystal at rev-vdW-DF2's lattice (a = 4.805, b = 8.267, c = 8.541 Å), and is 6.9 Å thick, with its lowest 42% of atoms held and Si outermost. In rev-vdW-DF2 it had the lowest surface energy of 26 endings of 9 low-index faces that aren't polar, each in its smallest cell, at chemical potentials midway between those of the film's equilibria with its two neighbouring solids. In rev-vdW-DF2's tests of this slab with Cl, CO and an adatom, a finer k-mesh than the energies' moved an energy of adsorption by up to 0.01 eV (1.1%), a wider cell (where the site was the same) by 0.006 eV (0.5%), and more held layers by 0.04 eV (3.5%), where the percentages are of those energies' mean size. The film is taken to be this form of the crystal, though it may grow in another, or be amorphous.", "method": "Plane-wave PAW DFT in our DFT code. rev-vdW-DF2 made the structures and vibrations, from starts that learned potentials proposed, and r²SCAN+rVV10, optB88-vdW and RPBE are single points on those structures. optB88-vdW is close kin to rev-vdW-DF2, so their agreement shows little. RPBE has no dispersion, so it binds large fragments too weakly, to the slab and to each other. A star marks what is adsorbed. Energies are electronic, with no zero-point energy unless they say so. PET-MAD ran with D3 dispersion. The slab is Ti24Si48, with its lowest 30 atoms held, in a cell of 1.36 nm² by 25 Å, with a dipole correction. Its k-mesh is 2×2 shifted for structures and 3×3 for energies, which are extrapolated from a Gaussian smearing of 0.2 eV. Each energy had a search for lower electronic states. rev-vdW-DF2's also tested for a magnet, and the other methods have spin only where it found one. In a bond or a structure the slab's atoms are marked (s) and the layer's (l), and z is from the slab's highest atom under the layer alone. Atoms count as bonded within 1.22 times the sum of their covalent radii plus 0.1 Å, and hollows of different stacking aren't told apart. Wavenumbers are with the slab held still, so by the reduced mass the stretch of a bond to one of its atoms is too low, by up to about half where that atom is much the lighter. The layer is held still too, so the stretch of a heavy atom's bond to one of its light atoms can be several times too low. The layer's copies are spectators, and whatever the equation names is added to them. Every structure has that same count, which stay whole on the slab but are arranged anew, and its energy is taken against the layer alone, as its own search arranged it, which needn't be the lowest way. What is added can squeeze the spectators into the rest of a small cell, which can cost more than on a wide face at this coverage. Only a metal atom that is added, bare or in a complex, may bond to spectators, and not if one of its ligands is their like. Any other bond to one counts as another species, and so as another step. Whether such a layer would form, or last at a process's temperature, isn't tested here. Each reactant and product is at its lowest found, in a cell of its own with the whole layer. But SiH3N(CH3)2* was sought by landing the free molecule, so a lower form may lie behind a barrier. A path may pass through such a form, and the values still count from the given one.", "the_layer_alone_in_rev-vdW-DF2": {"copies_by_their_bonds": {"Cl to 1 Si and 1 Ti": 6, "Cl to 1 Si": 6, "Cl to 1 Si and 2 Ti": 2}, "it_rebuilds_the_face": "It moves atoms of the slab by up to about 1.6 Å."}, "search": "The learned potential PET-MAD began 18 scans and 40 guesses with the bonds half made, tried tops in 112 further arrangements of the spectators, and refined the lowest. DFT tried 3 of its lowest paths, and a lower one may exist. Moves between sites, of the spectators too, are taken to be faster than the step.", "known_errors": ["Against 15 barriers of small molecules on Ru, Rh, Ir and NiAl, derived from measurements (three are those of functionals that match molecular beams, one of them RPBE), the mean absolute error was 0.41 eV (46% of the mean size) in rev-vdW-DF2, 0.50 (55%) in r²SCAN+rVV10, 0.35 (39%) in optB88-vdW and 0.16 (18%) in RPBE. On average rev-vdW-DF2 put the 7 from the gas 0.56 eV (77%) too low, the 5 splittings on the surface 0.29 eV (31%) too low and the 3 recombinations 0.28 eV (22%) too high. In rev-vdW-DF2, 29 differences between them of over 0.2 eV (0.87 on average) were 58% off, and 86% had the right sign. So rev-vdW-DF2 missed our pass mark (0.2 eV and 25%, with differences under 50% off and 85% right in sign). RPBE met it. Trends between faces are barely tested. No measured case had a halogen, a precursor or a large ligand, or was on Mo or a silicide.", "That check is of clean faces. Among spectators only two values were checked, water's binding among O on Ru and CO's barrier to burning among O on Rh (with 0.44 of a layer, against the measured 0.5), and the mean absolute error was 0.18 eV (20% of the mean size) in rev-vdW-DF2, 0.33 (37%) in r²SCAN+rVV10, 0.18 (21%) in optB88-vdW and 0.27 (30%) in RPBE. These are too few for a pass.", "A lower arrangement may exist. A fragment that is no step's reactant has seldom had such a start.", "Of 161 random states and tops on covered faces, a search twice as long from another seed found one lower by over 0.1 eV for 29 (18%), by 1.12 eV at most, and only a higher one for 25. It found one for 1 of the 2 that had none.", "In 14 random cases with no spin in the narrower cells, VASP's r²SCAN+rVV10 gave the saddles' heights over their two ends within 0.008 eV of this program's on average (1.0% of their mean size), and 0.04 eV at worst."], "outcome": "The top is a saddle that was converged on DFT's forces, with a negative curvature along its mode. DFT relaxations from its two sides gave the structures before and after it. Those could stop at 0.05 eV/Å, so either may be a shelf and no true minimum.", "top_above_the_reactants_eV": {"covered": {"r²SCAN+rVV10": 1.55, "optB88-vdW": 1.71, "RPBE": 2.18}, "clean": {"rev-vdW-DF2": 0.02, "r²SCAN+rVV10": 0.01, "optB88-vdW": 0.03, "RPBE": 0.01}}, "top_above_the_free_molecule_eV": {"covered": {"r²SCAN+rVV10": 1.15, "optB88-vdW": 1.09, "RPBE": 2.69, "signs": "agree"}, "clean": {"rev-vdW-DF2": -1.01, "r²SCAN+rVV10": -1.1, "optB88-vdW": -0.92, "RPBE": 0.0}}, "rise_of_the_top_from_the_clean_face_eV": {"r²SCAN+rVV10": 2.25, "optB88-vdW": 2.01, "RPBE": 2.7, "signs": "agree"}, "rates": {"about": "By transition-state theory, at kT/h over the highest in free energy of the top and the two sides, with no tunnelling, diffusion or count of equivalent paths. Where two fragments meet, a constant is per site, and is to be multiplied by both coverages. The adsorbate's atoms vibrate harmonically on a rigid slab, with imaginary modes and those under 50 cm⁻¹ raised to that, which understates the entropy of what is loosely bound. They leave out the layer's own vibrations and the entropy of its arrangements. The products apart have no energy here, so no rise to them is counted.", "°C": [200, 300, 400], "forward": {"rev-vdW-DF2_zero_point_change_to_the_top_eV": -0.04, "rev-vdW-DF2_prefactor_over_the_top_at_300_°C_per_s": "4.1e+12", "log10_rate_constant_per_s": {"rev-vdW-DF2": [-2.4, 0.3, 2.1], "r²SCAN+rVV10": [-3.5, -0.7, 1.3], "optB88-vdW": [-5.3, -2.1, 0.1], "RPBE": [-10.3, -6.3, -3.4], "range": [7.9, 6.6, 5.5], "range_without_RPBE": [2.9, 2.4, 2.0]}}, "from_the_gas": {"about": "Of an ideal gas that is trapped at every collision, and then either leaves or takes this step, on 15 sites a nm². It assumes a free way to where the path begins, which may be a ready hole in the layer, so the real chance may be orders of magnitude lower.", "collisions_per_site_and_s_at_10_Pa": [9300.0, 8500.0, 7800.0], "log10_chance_per_collision_if_the_way_in_is_free": {"rev-vdW-DF2": [-14.7, -12.8, -11.5], "r²SCAN+rVV10": [-17.0, -14.7, -13.0], "optB88-vdW": [-16.3, -14.2, -12.6], "RPBE": [-33.4, -28.2, -24.6], "range": [18.7, 15.4, 13.1], "range_without_RPBE": [2.3, 1.9, 1.5]}}}, "in_rev-vdW-DF2": {"apart": {"SiH3N(CH3)2*": "no bond to the slab", "H*": "H to 2 Si"}, "along_the_path": {"before": {"eV_against_the_top_on_the_structures_mesh": -1.23, "parting_Si10–H11_Å": 1.57, "bonded": "no bond to the slab"}, "top": {"eV_against_the_top_on_the_structures_mesh": 0.0, "parting_Si10–H11_Å": 2.23, "bonded": "H to 1 Si"}, "after": {"eV_against_the_top_on_the_structures_mesh": -0.84, "parting_Si10–H11_Å": 3.14, "bonded": "Si to 1 Si; H to 1 Si and 1 Ti"}}, "at_the_top": {"bonds_to_the_slab_Å": {"H11–Si(s)": [1.53]}, "own_bonds_Å": {"C1–N5": 1.46, "N5–C6": 1.46, "N5–Si10": 1.7, "Si10–H12": 1.48, "Si10–H13": 1.49}, "bader_charge_e": -0.12, "bader_charges_e": {"C1": 0.33, "N5": -1.43, "C6": 0.34, "Si10": 2.31}, "work_function_eV": {"the_layer_alone": 5.46, "with_it": 4.55}, "wavenumbers_cm-1": "776i 35 67 92 103 129 139 199 221 297 309 372 424 532 628 671 722 850 990 1044 1072 1123 1164 1275 1398 1420 1422 1433 1442 1468 1888 2177 2249 2914 2918 2966 2970 3031 3034", "to_the_nearest_spectators_Å": ["H11–Cl(l) 2.41", "H12–Cl(l) 2.41", "H7–Cl(l) 2.73"], "structure_Å": "C1 0.00 0.00 3.51; H2 0.15 -0.21 4.58; H3 -1.06 -0.16 3.27; H4 0.61 -0.72 2.93; N5 0.39 1.38 3.22; C6 1.76 1.68 3.60; H7 2.48 1.06 3.05; H8 1.90 1.49 4.68; H9 2.00 2.74 3.41; Si10 -0.61 2.44 2.34; H11 -0.73 3.43 0.35; H12 -2.00 2.02 2.58; H13 -0.21 3.84 2.63; Si(s) -1.10 2.29 -0.61; Cl(l) -0.16 5.77 0.49; Cl(l) -4.27 1.70 1.84; Cl(l) 4.17 0.48 0.98"}}, "notes": ["SiH3N(CH3)2* is bound differently on the clean face (N to 1 Si; Si to 1 Si and 1 Ti; H to 1 Ti), so the two faces' values are of unlike states.", "The two faces' tops are bound in unlike ways, so their difference includes a change of path.", "In RPBE the reactant lies above the free molecule at this structure, so barriers and rates from that state mean little there."], "doubts": ["Some of these results are doubtful; see the notes after them."], "notes_on_the_results": {"doubts": ["On PET-MAD 14 of 112 starts of SiH3N(CH3)2* broke up, so it may split where it reaches the slab, as most of those starts put it in a ready hole in the layer. Its state is only the lowest that stayed whole.", "In rev-vdW-DF2 1 of 5 starts of SiH3N(CH3)2* on the clean face didn't stay as they were. The lowest of those became SiH2N(CH3)2* + H*, 0.27 eV above the given state, which may be short-lived.", "H*, with the layer, moves an atom of the slab by about 2.08 Å, so it doesn't simply lie on the face as that was cut.", "In rev-vdW-DF2 1 of 4 starts of H* didn't stay as they were. The lowest of those moved an atom of the surface by 2.3 Å, 0.01 eV below the given state, which may be short-lived.", "The top, with the layer, moves an atom of the slab by about 1.99 Å, so it doesn't simply lie on the face as that was cut."]}, "run_times": ["a search for a fragment's layers with the learned potential PET-MAD (96 atoms): 2,036 s on 16 vCPUs (AMD EPYC).", "anneals by molecular dynamics, and relaxations with a learned potential, and not DFT (86 atoms): 77 s on one shared H100.", "relaxations with a learned potential, and not DFT (86 atoms): 2 s on one shared H100.", "rev-vdW-DF2 relaxation of a slab in our DFT code, 5 runs (86 atoms): 74 to 149 s each on 16 vCPUs (AMD EPYC, Intel Xeon).", "rev-vdW-DF2 single point on a slab in our DFT code, with a search for lower electronic states, 4 runs (86 to 99 atoms): 26 to 395 s each on 16 vCPUs (AMD EPYC).", "a search for a fragment's poses with the learned potential PET-MAD (85 atoms): 1,448 s on 16 vCPUs (AMD EPYC).", "a search for a step's saddles with the learned potential PET-MAD, 2 runs (85 to 99 atoms): 669 to 2,010 s each on 16 vCPUs (AMD EPYC, Intel Xeon).", "a search for a fragment's poses among spectators with the learned potential PET-MAD (99 atoms): 2,258 s on 16 vCPUs (Intel Xeon).", "rev-vdW-DF2 search for a saddle and its ends in our DFT code, with the learned potential PET-MAD choosing the steps (99 atoms): 2,628 s on 16 vCPUs (Intel Xeon).", "r²SCAN+rVV10 single point on a slab in our DFT code, with a search for lower electronic states, 2 runs (86 to 99 atoms): 138 to 192 s each on 16 vCPUs (AMD EPYC).", "optB88-vdW single point on a slab in our DFT code, with a search for lower electronic states, 2 runs (86 to 99 atoms): 62 to 93 s each on 16 vCPUs (AMD EPYC, Intel Xeon).", "RPBE single point on a slab in our DFT code, with a search for lower electronic states, 2 runs (86 to 99 atoms): 39 to 42 s each on 16 vCPUs (AMD EPYC).", "rev-vdW-DF2 force constants of an adsorbate by finite differences in our DFT code, 3 runs (99 atoms): 442 to 1,199 s each on 16 vCPUs (AMD EPYC, Intel Xeon)."]}